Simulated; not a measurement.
{"formula": "Zr3TiN4", "space_group": "R-3m", "property": "phonon spectrum", "method": {"name": "harmonic phonons by finite displacements in r²SCAN", "program": "The DFT code for the forces and phonopy 4.13 for the interpolation, with our own scripts for the force constants and sums", "known_error": "In our tests on crystals that r²SCAN makes metals without moments, the entropy at 298 K was typically 2% from the measured one and at worst 13% too low (13 crystals), the highest optical frequency at Γ, without any longitudinal shift, typically 4% and at worst 14% (14), and the zone's boundary wasn't tested."}, "notes": ["The force constants are from frozen waves at 8 distinct wavevectors, on a superlattice that is at least 12 Å across.", "The electrons are smeared by 0.15 eV, which weakens any anomaly that comes from the Fermi surface.", "The sums over the modes are given whether or not the crystal survives to each temperature, and leave out anharmonicity, thermal expansion and the electrons' part.", "The k-points can move a metal's low modes far: in our tests a denser mesh raised one by half in one metal, and made a large imaginary one real in another.", "An instability that the Fermi surface causes between the calculated wavevectors could be missed, as could a weak one to a uniform strain.", "The Debye temperature is that of a Debye spectrum with the same mean frequency, and can lie far from the usual one, which rests on the sound waves.", "The dispersion's lines are in the reciprocal axes of the conventional cell, and run from Γ up to the wave that doubles the primitive cell. A point with * is interpolated, which is least sure for the lowest branches, and can make a real mode imaginary.", "Wavevectors q are in the reciprocal axes of the conventional cell."], "structure": {"cell": {"a": 3.188, "c": 31.149}, "sites": [["Zr", "3a", 0, 0, 0], ["Zr", "6c", 0, 0, 0.2471], ["Ti", "3b", 0, 0, 0.5], ["N", "6c", 0, 0, 0.1288], ["N", "6c", 0, 0, 0.3766]], "relaxed_in": "r²SCAN", "starting_structure": "a calculated one from the Alexandria database"}, "values": {"has_imaginary_modes": false, "highest_frequency_cm-1": 539, "optical_frequencies_at_gamma_cm-1": [127, 127, 142, 142, 168, 168, 202, 205, 245, 456, 482, 482, 484, 492, 492, 506, 512, 512, 514, 514, 527], "frequencies_at_zone_boundary_cm-1": {"q = (0, 0, 3/2)": [75, 75, 85, 85, 118, 133, 154, 154, 173, 173, 239, 266, 458, 485, 485, 492, 492, 492, 509, 513, 513, 514, 514, 535], "q = (1/2, 0, 1/2)": [142, 157, 158, 173, 200, 202, 214, 214, 218, 234, 239, 240, 460, 469, 471, 487, 494, 498, 502, 508, 509, 512, 514, 519], "q = (0, 1/2, 1)": [144, 158, 166, 177, 187, 191, 204, 218, 220, 236, 239, 246, 462, 468, 472, 476, 495, 498, 505, 505, 508, 514, 514, 519]}, "dispersion_cm-1": {"(ζ, 0, 0)": {"ζ = 0": [0, 0, 0, 127, 127, 142, 142, 168, 168, 202, 205, 245, 456, 482, 482, 484, 492, 492, 506, 512, 512, 514, 514, 527], "ζ = 3/8*": [143, 151, 164, 167, 185, 200, 203, 213, 220, 225, 228, 245, 457, 463, 470, 480, 488, 493, 499, 500, 506, 516, 518, 525], "ζ = 3/4": [129, 131, 143, 153, 157, 172, 187, 197, 202, 208, 228, 247, 452, 460, 467, 483, 489, 489, 495, 499, 512, 514, 521, 533], "ζ = 9/8*": [81, 87, 110, 114, 143, 144, 151, 177, 179, 200, 225, 257, 458, 474, 476, 489, 491, 492, 504, 507, 508, 513, 519, 535], "ζ = 3/2": [144, 158, 166, 177, 187, 191, 204, 218, 220, 236, 239, 246, 462, 468, 472, 476, 495, 498, 505, 505, 508, 514, 514, 519]}, "(ζ, ζ, 0)": {"ζ = 0": [0, 0, 0, 127, 127, 142, 142, 168, 168, 202, 205, 245, 456, 482, 482, 484, 492, 492, 506, 512, 512, 514, 514, 527], "ζ = 1/6*": [125, 143, 148, 150, 169, 171, 195, 202, 211, 224, 234, 246, 458, 459, 467, 477, 486, 489, 496, 505, 505, 508, 515, 528], "ζ = 1/4": [137, 155, 164, 175, 176, 192, 211, 211, 228, 236, 237, 242, 447, 461, 468, 475, 484, 493, 496, 501, 509, 510, 515, 523], "ζ = 1/3*": [147, 147, 176, 184, 197, 203, 212, 214, 225, 229, 231, 240, 443, 464, 467, 479, 481, 487, 495, 500, 510, 512, 522, 522], "ζ = 1/2": [144, 158, 166, 177, 187, 191, 204, 218, 220, 236, 239, 246, 462, 468, 472, 476, 495, 498, 505, 505, 508, 514, 514, 519]}, "(0, 0, ζ)": {"ζ = 0": [0, 0, 0, 127, 127, 142, 142, 168, 168, 202, 205, 245, 456, 482, 482, 484, 492, 492, 506, 512, 512, 514, 514, 527], "ζ = 3/8*": [21, 21, 35, 122, 122, 146, 146, 169, 169, 193, 209, 252, 456, 483, 483, 485, 492, 492, 506, 512, 512, 514, 514, 528], "ζ = 3/4*": [42, 42, 68, 110, 110, 150, 150, 170, 170, 174, 221, 261, 457, 484, 484, 488, 492, 492, 507, 512, 512, 514, 514, 531], "ζ = 9/8*": [61, 61, 97, 97, 98, 152, 153, 153, 172, 172, 234, 265, 458, 485, 485, 490, 492, 492, 508, 513, 513, 514, 514, 534], "ζ = 3/2": [75, 75, 85, 85, 118, 133, 154, 154, 173, 173, 239, 266, 458, 485, 485, 492, 492, 492, 509, 513, 513, 514, 514, 535]}}, "density_of_states": {"bin_width_cm-1": 40, "percent_of_modes": [0, 0, 2, 12, 14, 18, 4, 0, 0, 0, 0, 14, 32, 4]}, "mean_frequency_cm-1": 340, "mean_frequency_by_element_cm-1": {"Zr": 194, "Ti": 210, "N": 482}, "debye_temperature_of_the_mean_frequency_K": 653, "widest_gap_cm-1": 177, "branch_groups": [{"branches": 12, "range_cm-1": [0, 266], "kinetic_energy_percent": {"Zr": 72, "Ti": 24}}, {"branches": 12, "range_cm-1": [443, 539], "kinetic_energy_percent": {"N": 97}}], "zero_point_energy_meV_per_atom": 63.3, "vibrational_free_energy_meV_per_atom": {"50 K": 63, "100 K": 62, "200 K": 54, "298 K": 39, "600 K": -46, "1000 K": -214}, "vibrational_entropy_J_per_K_mol_atoms": {"50 K": 0.6, "100 K": 3.8, "200 K": 11.7, "298 K": 18.7, "600 K": 34.0, "1000 K": 46.2}, "isochoric_heat_capacity_J_per_K_mol_atoms": {"50 K": 2.0, "100 K": 7.6, "200 K": 15.5, "298 K": 19.6, "600 K": 23.4, "1000 K": 24.4}, "isochoric_specific_heat_at_298_K_J_per_g_K": 0.415, "mean_on_site_force_constant_N_per_m": {"Zr": 229, "Ti": 134, "N": 195}, "rms_displacement_along_one_axis_at_298_K_Å": {"Zr": 0.054, "Ti": 0.067, "N": 0.061}, "rms_displacement_along_one_axis_at_0_K_Å": {"Zr": 0.032, "Ti": 0.042, "N": 0.051}, "rms_displacement_by_axis_at_298_K_Å": {"Zr": {"c": 0.055, "perpendicular to c": 0.053}, "Ti": {"c": 0.062, "perpendicular to c": 0.069}, "N": {"c": 0.062, "perpendicular to c": 0.061}}}, "ground_state": {"method": "r²SCAN", "program": "dft", "energy_above_hull_meV_per_atom": 48, "magnetic_order": "none"}, "notes_on_the_results": {"notes": ["The zone's boundary is listed only where a wave doubles the cell. The softest mode there has 89% of its kinetic energy on Zr and 11% on N, and moves the atoms mostly perpendicular to c. Zr moves furthest."]}, "run_times": {"this_property": ["r²SCAN single point (8 atoms, 1,024 k-points): 15 s on 4 vCPUs (AMD EPYC).", "r²SCAN single point, 61 runs: from 18 s (8 atoms, 1,024 k-points) to 98 s (32 atoms, 256 k-points) on 16 vCPUs (AMD EPYC), summing to 55 min.", "phonopy, phonon spectrum and thermal properties from given force constants (8 atoms): 2 s on 4 vCPUs (AMD EPYC).", "phonopy, phonon density of states from given force constants (8 atoms): 2 s on 4 vCPUs (AMD EPYC).", "phonopy, phonon dispersion from given force constants (8 atoms): 1 s on 4 vCPUs (AMD EPYC).", "Together these used 15 vCPU-hours."]}}